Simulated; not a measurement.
{"formula": "AgPtF6", "space_group": "C2/m", "property": "band gap", "method": {"name": "HSE06, without phonons or spin–orbit coupling", "program": "dft", "known_error": "We have no test on such magnets, and in our tests on 44 magnetic insulators of 3d metals HSE06 missed the measured gap by 0.7 eV on average."}, "notes": ["Whether the gap is direct is judged in the zone of the magnetic cell, which is twice as large as the crystal's primitive cell and folds its bands.", "Spin–orbit coupling, which is left out, may change this gap.", "The remaining notes are on the crystal's structure and ground state.", "r²SCAN can choose the wrong magnetic order, or give one to a crystal that really has none."], "caution": "The crystal's structure or ground state is in some doubt; see the notes after the results.", "values": {"band_gap_eV": 1.53, "gap_type": "direct", "least_direct_gap_eV": 1.53, "band_gap_with_spin_orbit_eV": null, "sizes_of_the_largest_moments_within_atomic_spheres_μB": {"Ag": 0.62}}, "structure": {"cell": {"a": 10.354, "b": 5.65, "c": 5.107, "beta": 127.9}, "sites": [["Ag", "2a", 0, 0, 0], ["Pt", "2d", 0, 0.5, 0.5], ["F", "4i", 0.3031, 0, 0.4629], ["F", "8j", 0.0895, 0.2562, 0.8353]], "relaxed_in": "r²SCAN", "starting_structure": "a calculated one from the Alexandria database"}, "ground_state": {"method": "r²SCAN", "program": "dft", "energy_above_hull_meV_per_atom": 25, "band_gap_eV": 0.33, "band_gap_with_spin_orbit_eV": 0.26, "magnetic_order": "antiferromagnetic"}, "notes_on_the_results": {"notes": ["HSE06 with spin–orbit coupling isn't set up here for magnets. The change that the coupling makes in r²SCAN would leave a gap of 1.45 eV, but what it does to this partly filled shell there needn't hold in HSE06.", "The remaining notes are on the crystal's structure and ground state.", "The crystal's relaxation moved far from the starting structure.", "The crystal lies 25 meV per atom above another structure of this formula, one built by analogy with a form of CuPtF₆, in space group P-1."]}, "run_times": {"this_property": ["HSE06 single point with band energies (16 atoms, 36 k-points, bands at 7 k-points, spin-polarised): 30 s on 16 vCPUs (AMD EPYC)."]}}